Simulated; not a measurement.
{"formula": "Sn3GeO5", "space_group": "P2_1", "property": "band gap under pressure", "method": {"name": "r²SCAN, from cells of slightly less and more volume with the shape and atoms relaxed, at 0 K", "program": "dft", "known_error": "In our tests of r²SCAN on nine mostly stiff crystals without moments, the gap's dE/d ln V was on average 1.0 eV from the measured one and its dE/dP 7 meV per GPa, though a soft crystal's error per GPa can be many times that."}, "notes": ["The slopes leave out spin–orbit coupling, which can change them.", "The remaining notes are on the crystal's structure and ground state.", "The gap in r²SCAN is typically 20 to 30% too narrow, by our tests."], "values": {"gap_slope_with_pressure_meV_per_GPa": -69.9, "gap_slope_with_log_volume_eV": 2.56, "least_direct_gap_slope_with_log_volume_eV": 1.45, "hydrostatic_bulk_modulus_GPa": 36.7}, "structure": {"cell": {"a": 5.392, "b": 10.031, "c": 5.498, "beta": 93.49}, "sites": [["Sn", "2a", 0.0002, 0, 0.0042], ["Sn", "2a", 0.0592, 0.7475, 0.5074], ["Sn", "2a", 0.4724, 0.2474, 0.0554], ["Ge", "2a", 0.4535, 0.0237, 0.5594], ["O", "2a", 0.1711, 0.6674, 0.8574], ["O", "2a", 0.2388, 0.5762, 0.3614], ["O", "2a", 0.2818, 0.0888, 0.799], ["O", "2a", 0.3212, 0.094, 0.2869], ["O", "2a", 0.4235, 0.8492, 0.5583]], "relaxed_in": "r²SCAN", "starting_structure": "a calculated one from the Open Quantum Materials Database"}, "ground_state": {"method": "r²SCAN", "program": "dft", "energy_above_hull_meV_per_atom": 90, "band_gap_eV": 1.88, "band_gap_with_spin_orbit_eV": 1.86, "magnetic_order": "none"}, "notes_on_the_results": {"notes": ["With 2% less and more volume (steps of 0.02 in ln V), and the shape and atoms relaxed, the pressure changes by +0.78 and −0.69 GPa, which is a bulk modulus of 36.7 GPa. Each 1% of volume changes a by 0.29%, b by 0.46% and c by 0.25%, and the angles too.", "The r²SCAN gap changes by −52 meV when squeezed and by +50 meV when stretched, so dE/d ln V is 2.56 eV and dE/dP is −69.9 meV per GPa.", "The least direct gap changes by −30 meV when squeezed and by +28 meV when stretched, so its dE/d ln V is 1.45 eV and its dE/dP is −39.4 meV per GPa."]}, "run_times": {"this_property": ["r²SCAN relaxation in a fixed cell, 7 runs (18 atoms, 144 k-points): from 41 s (3 steps) to 75 s (6 steps) on 16 vCPUs (AMD EPYC), summing to 6.7 min.", "r²SCAN single point with band energies, 3 runs (18 atoms, 36 k-points, bands at 31 k-points): 12 to 16 s each on 16 vCPUs, summing to 41 s.", "Together these used 2.0 vCPU-hours."]}}